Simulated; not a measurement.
{"formula": "HfZrRh4Zn2", "space_group": "P4/mmm", "property": "orbital make-up of the electronic states", "method": {"name": "r²SCAN, with Löwdin's projections of the states", "program": "our DFT code", "known_error": "In our tests on 61 crystals, our DFT code and VASP agreed within 0.05 eV on a centre and 1 point on a share nine times in ten, but another choice of orbitals often changes a share by 10 to 60% of itself, and typically moves a centre by 0.1 eV, or by 0.3 for an early metal's d and 0.7 for a metal's p."}, "notes": ["Our DFT code projects the states on free atoms' orbitals, made orthogonal by Löwdin's method, and our own script averages over energy, so counts and shares are approximate.", "A shell's centre is the mean energy of the middle 80% of its filled states, over all its element's atoms, and its marks are the means around their 10% and 90% points. Its count includes its share of the bonds, so a formally empty shell has one too.", "In our tests against measurement (in arXiv:1505.05245 and arXiv:2007.11150), r²SCAN put the d states of Zn and Cd 1.6 to 3.2 eV too high.", "Energies are from the Fermi level, and states are counted down to −12 eV, or −17 for Hf 5d, Zr 4d and Zn 3d. A shell may have gaps between its marks, so its centre is a mean and needn't be a level. Weight in a distant band can pull a mark far out, and the centre too.", "Densities of states are of both spins, and are converged to about 5%, except beside narrow peaks and in dips. Those at the Fermi level are averaged over about 0.1 eV, so beside a steep edge they take in its tail.", "The rest of the states lies in shells that aren't named, such as most elements' outer s, or in no orbital, as between the atoms. Most metals' empty p shells aren't projected on, so their neighbours' counts and shares take in part of that weight.", "These states are calculated without spin–orbit coupling, which would split Hf 5d."], "structure": {"cell": {"a": 4.415, "c": 6.24}, "sites": [["Hf", "1a", 0, 0, 0], ["Zr", "1d", 0.5, 0.5, 0.5], ["Rh", "4i", 0, 0.5, 0.2482], ["Zn", "1b", 0, 0, 0.5], ["Zn", "1c", 0.5, 0.5, 0]], "relaxed_in": "r²SCAN", "starting_structure": "a calculated one from the Open Quantum Materials Database"}, "values": {"filled_shells": {"Hf 5d": {"electrons_per_atom": 3.0, "centre_eV": -3.4, "lower_mark_eV": -6.0, "upper_mark_eV": -1.0}, "Zr 4d": {"electrons_per_atom": 3.0, "centre_eV": -3.3, "lower_mark_eV": -5.8, "upper_mark_eV": -1.0}, "Rh 4d": {"electrons_per_atom": 8.5, "centre_eV": -3.06, "lower_mark_eV": -4.8, "upper_mark_eV": -1.7}, "Zn 3d": {"electrons_per_atom": 10.0, "centre_eV": -7.34, "lower_mark_eV": -7.4, "upper_mark_eV": -6.8}}, "states_at_the_fermi_level_per_eV_per_atom": 0.17, "mean_states_per_eV_per_atom_in_ranges_from_the_fermi_level": {"−1.5 to 0 eV": 0.38, "−0.3 to 0 eV": 0.11, "0 to 0.3 eV": 0.3, "0 to 1.5 eV": 0.57}, "shares_at_the_fermi_level_percent": {"Rh 4d": 34, "Zr 4d": 20, "Hf 5d": 17, "Zn 3d": 1, "the rest": 29}, "states_at_the_fermi_level_per_eV_per_atom_of_its_element": {"Hf 5d": 0.23, "Zr 4d": 0.27, "Rh 4d": 0.11, "Zn 3d": 0.003}}, "ground_state": {"method": "r²SCAN", "program": "our DFT code", "energy_above_hull_meV_per_atom": 0, "magnetic_order": "none"}, "notes_on_the_results": {"notes": ["Within 1.5 eV of the Fermi level the density of states, per eV and atom and averaged over about 0.1 eV, is highest (0.87) at +0.60 eV. Within 1.5 eV of the Fermi level it is lowest (0.100) at −0.20 eV."]}, "run_times": {"this_property": ["Our DFT code, r²SCAN single point with density of states (8 atoms, 384 k-points, 2,475-point k-mesh for the density of states): 20 s on 16 vCPUs (AMD EPYC)."]}}